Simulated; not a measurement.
{"formula": "SiS2", "space_group": "I2_12_12_1", "property": "orbital make-up of the electronic states", "method": {"name": "r²SCAN, with Löwdin's projections of the states", "program": "our DFT code", "known_error": "In our tests on 61 crystals, our DFT code and VASP agreed within 0.05 eV on a centre and 1 point on a share nine times in ten, but another choice of orbitals often changes a share by 10 to 60% of itself, and typically moves a centre by 0.1 eV, or by 0.3 for an early metal's d and 0.7 for a metal's p."}, "notes": ["Our DFT code projects the states on free atoms' orbitals, made orthogonal by Löwdin's method, and our own script averages over energy, so counts and shares are approximate.", "A shell's centre is the mean energy of the middle 80% of its filled states, over all its element's atoms, and its marks are the means around their 10% and 90% points. Its count includes its share of the bonds, so a formally empty shell has one too.", "Energies are from the valence-band top, and states are counted down to −17 eV. A shell may have gaps between its marks, so its centre is a mean and needn't be a level. Weight in a distant band can pull a mark far out, and the centre too.", "The shares of the highest filled and the lowest empty state are means over any states that are degenerate with them. Those within 0.3 eV can differ, since a flatter band nearby can outweigh that state.", "The remaining notes are on the crystal's structure and ground state.", "The gap in r²SCAN is typically 20 to 30% too narrow, by our tests."], "caution": "Some of these results are doubtful; see the notes after them.", "structure": {"cell": {"a": 5.188, "b": 5.593, "c": 17.843}, "sites": [["Si", "4c", 0, 0.25, 0.0614], ["Si", "4c", 0, 0.25, 0.8122], ["S", "4a", 0.7284, 0, 0.25], ["S", "4b", 0.25, 0.488, 0], ["S", "8d", 0.237, 0.0214, 0.1282]], "relaxed_in": "r²SCAN", "starting_structure": "a calculated one from the Open Quantum Materials Database"}, "values": {"filled_shells": {"Si 3p": {"electrons_per_atom": 2.2, "centre_eV": null, "lower_mark_eV": null, "upper_mark_eV": -2.5}, "S 3p": {"electrons_per_atom": 4.6, "centre_eV": -2.58, "lower_mark_eV": -6.2, "upper_mark_eV": -0.5}}, "shares_within_0.3_eV_of_the_valence_band_top_percent": {"S 3p": 95, "Si 3p": 2, "the rest": 3}, "shares_within_0.3_eV_of_the_conduction_band_bottom_percent": {"S 3p": 31, "Si 3p": 28, "the rest": 41}, "shares_of_the_highest_filled_state_percent": {"S 3p": 97, "the rest": 2}, "shares_of_the_lowest_empty_state_percent": {"S 3p": 33, "Si 3p": 26, "the rest": 42}}, "ground_state": {"method": "r²SCAN", "program": "our DFT code", "energy_above_hull_meV_per_atom": 62, "magnetic_order": "none"}, "notes_on_the_results": {"notes": ["Part of Si 3p lies far down, among the s bands, which pull its lower mark down to −13.2 eV, and can pull its centre too, which comes out at −6.66 eV, so neither is given as a value.", "The rest of the states lies in shells that aren't named, such as most elements' outer s, or in no orbital, as between the atoms. At the conduction-band bottom it is so large that the named shells are a poor description.", "The remaining notes are on the crystal's structure and ground state.", "The crystal lies 62 meV per atom above another structure of this formula, one built by analogy with a form of GeS₂, in space group P2_1/c, whose strongest bonds, judged by their lengths, form layers.", "Another structure of this formula, a measured one (COD 1010272) in space group Ibam, whose strongest bonds, judged by their lengths, form chains, lies 60 meV per atom below the crystal."]}, "run_times": {"this_property": ["Our DFT code, r²SCAN single point with density of states (12 atoms, 5×5×5 k-mesh, 11×11×11 k-mesh for the density of states): 31 s on 16 vCPUs (AMD EPYC)."]}}